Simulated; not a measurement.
{"formula": "C10H10O6", "space_group": "C2/c", "property": "orbital make-up of the electronic states", "method": {"name": "r²SCAN+rVV10, with Löwdin's projections of the states", "program": "our DFT code", "known_error": "In our tests on 61 crystals, our DFT code and VASP agreed within 0.05 eV on a centre and 1 point on a share nine times in ten, but another choice of orbitals often changes a share by 10 to 60% of itself, and typically moves a centre by 0.1 eV, or by 0.3 for an early metal's d and 0.7 for a metal's p."}, "notes": ["Our DFT code projects the states on free atoms' orbitals, made orthogonal by Löwdin's method, and our own script averages over energy, so counts and shares are approximate.", "A shell's centre is the mean energy of the middle 80% of its filled states, over all its element's atoms, and its marks are the means around their 10% and 90% points. Its count includes its share of the bonds, so a formally empty shell has one too.", "Energies are from the valence-band top, and states are counted down to −12 eV. A shell may have gaps between its marks, so its centre is a mean and needn't be a level. Weight in a distant band can pull a mark far out, and the centre too.", "The shares of the highest filled and the lowest empty state are means over any states that are degenerate with them. Those within 0.3 eV can differ, since a flatter band nearby can outweigh that state.", "The rest of the states lies in shells that aren't named, such as most elements' outer s, or in no orbital, as between the atoms.", "The remaining notes are on the crystal's structure and ground state.", "In a crystal of molecules, the gap in r²SCAN+rVV10 was typically 35 to 45% narrower than by G₀W₀ in our tests."], "caution": "Some of these results are doubtful; see the notes after them.", "structure": {"cell": {"a": 11.748, "b": 10.357, "c": 7.396, "beta": 90.66}, "sites": [["C", "8f", 0.0236, 0.1464, 0.03], ["C", "8f", 0.0409, 0.3765, 0.0401], ["C", "8f", 0.0632, 0.3917, 0.548], ["C", "8f", 0.1053, 0.4858, 0.089], ["C", "8f", 0.2173, 0.4811, 0.1857], ["H", "8f", -0.017, 0.1429, 0.617], ["H", "8f", 0.0755, 0.0671, 0.0798], ["H", "8f", 0.0608, 0.1446, 0.4099], ["H", "8f", 0.115, 0.3096, 0.5867], ["H", "8f", 0.2122, 0.2956, 0.1898], ["O", "8f", 0.0846, 0.2596, 0.0846], ["O", "8f", 0.2318, 0.0793, 0.2726], ["O", "8f", 0.2378, 0.1332, 0.7716]], "relaxed_in": "r²SCAN+rVV10", "starting_structure": "a measured one from the Crystallography Open Database"}, "values": {"filled_shells": {"C 2p": {"electrons_per_atom": 2.5, "centre_eV": -5.63, "lower_mark_eV": -9.3, "upper_mark_eV": -1.8}, "H 1s": {"electrons_per_atom": 0.6, "centre_eV": -6.07, "lower_mark_eV": -10.2, "upper_mark_eV": -3.1}, "O 2p": {"electrons_per_atom": 4.5, "centre_eV": -4.64, "lower_mark_eV": -9.2, "upper_mark_eV": -1.6}}, "shares_within_0.3_eV_of_the_valence_band_top_percent": {"C 2p": 61, "O 2p": 34, "H 1s": 3, "the rest": 1}, "shares_within_0.3_eV_of_the_conduction_band_bottom_percent": {"C 2p": 74, "O 2p": 22, "the rest": 4}, "shares_of_the_highest_filled_state_percent": {"C 2p": 62, "O 2p": 34, "H 1s": 3, "the rest": 1}, "shares_of_the_lowest_empty_state_percent": {"C 2p": 74, "O 2p": 22, "the rest": 4}}, "ground_state": {"method": "r²SCAN+rVV10", "program": "our DFT code", "energy_above_hull_meV_per_atom": 218, "magnetic_order": "none"}, "notes_on_the_results": {"notes": ["What a shell has below the lowest energy that is counted, as in the 2s bands of N, O and F, is left out, so its count can be short. That limit may run through a band here, so the marks and centres of H 1s may depend on it.", "The remaining notes are on the crystal's structure and ground state.", "Its volume ends 6% smaller than in the measured structure from which it began. The calculation leaves out thermal and zero-point expansion."]}, "run_times": {"this_property": ["Our DFT code, r²SCAN+rVV10 single point with density of states (52 atoms, 4×4×4 k-mesh, 392-point k-mesh for the density of states): 77 s on 16 vCPUs (Intel Xeon)."]}}